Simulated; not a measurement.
{"formula": "Sr4Bi2O", "space_group": "P2_1/m", "property": "refractive index and optical absorption", "method": {"name": "r²SCAN with spin–orbit coupling, by independent particles, with the shift that would give HSE06's gap without the coupling, and without excitons, local fields or phonons", "program": "dft", "known_error": "In our tests it missed 15 measured gaps of compounds of Tl, Pb or Bi by 0.4 eV on average, mostly too low, and eight refractive indices were 4% too high."}, "notes": ["Each transition is smeared by 0.1 eV, which limits how well an onset is placed.", "The remaining notes are on the crystal's structure and ground state.", "The ground state's two gaps alone don't show whether spin–orbit coupling has inverted the bands.", "Without spin–orbit coupling, the gap in r²SCAN+rVV10 of a compound of Pb, Bi or Po can be far wider than the real one, as it is in PbTe and Bi₂Te₃.", "With spin–orbit coupling a gap in r²SCAN+rVV10 is usually too narrow, unless the bands are inverted, so it needn't be nearer the real one than the gap without."], "caution": "The crystal's structure or ground state is in some doubt; see the notes after the results.", "values": {"refractive_index_at_long_wavelengths": 3.78, "electronic_permittivity": 14.3, "refractive_index_at_589_nm": 3.45, "refractive_index_at_589_nm_by_polarisation": {"at 13° from c": 3.29, "at 34° from a": 3.45, "along b": 3.6}, "birefringence_at_long_wavelengths": 0.598, "birefringence_at_589_nm": 0.311, "abbe_number": null, "onset_of_direct_absorption_at_1_per_μm_eV": 0.2, "onset_above_band_gap_eV": 0.0, "onset_of_direct_absorption_at_10_per_μm_eV": 1.58, "direct_absorption_at_589_nm_per_μm": 23, "efficiency_of_an_ideal_solar_cell_0.5_μm_thick_by_direct_absorption_percent": 1.4}, "structure": {"cell": {"a": 7, "b": 7.338, "c": 9.875, "beta": 110.8}, "sites": [["Sr", "2e", 0.0744, 0.25, 0.3461], ["Sr", "2e", 0.1292, 0.25, 0.953], ["Sr", "4f", 0.4925, 0.5085, 0.7327], ["Bi", "2e", 0.6936, 0.25, 0.0342], ["Bi", "2e", 0.8046, 0.25, 0.5829], ["O", "2e", 0.2852, 0.25, 0.2097]], "relaxed_in": "r²SCAN+rVV10", "starting_structure": "a calculated one from the Alexandria database"}, "ground_state": {"method": "r²SCAN+rVV10", "program": "dft", "energy_above_hull_meV_per_atom": 85, "magnetic_order": "none"}, "notes_on_the_results": {"notes": ["Every transition is moved up by 0.03 eV, which without the coupling would make the least direct gap 0.57 eV, as in HSE06. The coupling narrows r²SCAN's least direct gap by 0.37 eV, to 0.17 eV, which the shift makes 0.20 eV. It narrows r²SCAN's band gap by 0.37 eV, and the same change turns the 0.57 eV in HSE06 into 0.20 eV.", "Some polarisation reaches 1 per μm at 0.20 eV, and each has done so by 0.44 eV. But they don't all reach it at once until 0.61 eV.", "Up to 7 eV, the mean ε₂, smoothed, has a peak of 11 at 2.6 eV.", "Light of 589 nm lies above the direct gap, so the index there is the real part of a complex one, which we haven't tested and which can change fast with the wavelength. The mean index doesn't rise from 656 nm to 486, where it is 3.47 and 3.28, so it has no Abbe number.", "Sunlight (AM1.5G) offers 69.0 mA/cm² above the band gap of 0.20 eV, of which a film 500 nm thick on a mirror, with no reflection at its front, absorbs 65.4. With only the radiative loss of a perfect absorber with that gap, a film's efficiency would be 1.4%.", "Without the coupling, by the same functional and shift, absorption would reach 1 per μm at 0.90 eV, which is 0.33 eV above its band gap of 0.57 eV; the spread between polarisations would be 0.40 eV; at 589 nm the absorption would be 16 per μm and the index 3.66; a film's efficiency would be 15.3%.", "The remaining notes are on the crystal's structure and ground state.", "The crystal lies 85 meV per atom above another structure of this formula, one from the Materials Project in space group I4mm."]}, "run_times": {"this_property": ["r²SCAN single point (14 atoms, 24 k-points): 15 s on 4 vCPUs (AMD EPYC).", "r²SCAN single point (14 atoms, 90 k-points): 16 s on 16 vCPUs (AMD EPYC).", "r²SCAN single point with band energies (14 atoms, 60 k-points, bands at 101 k-points): 22 s on 16 vCPUs (AMD EPYC).", "r²SCAN single point with band energies (14 atoms, 60 k-points, bands at 5 k-points): 24 s on 4 vCPUs (AMD EPYC).", "HSE06 single point with band energies (14 atoms, 30 k-points, bands at 6 k-points): 31 s on 32 vCPUs (AMD EPYC).", "r²SCAN+SOC single point with band energies (14 atoms, 30 k-points, with a search for the band edges over many further k-points): 23 s on 16 vCPUs (AMD EPYC).", "r²SCAN+SOC ground state and band symmetries (14 atoms, 4×4×4 k-mesh): 3.2 min on 16 vCPUs (AMD EPYC).", "r²SCAN+SOC single point with independent-particle optics (14 atoms, 60 k-points, 480-point k-mesh for the optics, 244 empty bands): 29 min on 32 vCPUs (AMD EPYC).", "r²SCAN single point with independent-particle optics (14 atoms, 60 k-points, 480-point k-mesh for the optics, 122 empty bands): 2.6 min on 16 vCPUs (AMD EPYC).", "r²SCAN single point with independent-particle optics (14 atoms, 72 k-points, 122 empty bands): 22 min on 4 vCPUs (AMD EPYC).", "Together these used 19 vCPU-hours."]}}